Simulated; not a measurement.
{"formula": "Y2S3", "space_group": "C2/c", "property": "relaxed structure and formation energy", "method": {"name": "r²SCAN+rVV10", "program": "dft"}, "notes": ["A learned potential took the relaxation's first steps, and DFT finished it. No distortion of lower symmetry was looked for, except any that an order of spins or orbitals brings, so the crystal may be unstable against one.", "The hull is built from a list of measured and predicted phases of these elements, in the same method. Most of those were relaxed by a learned potential and then loosely by DFT, which in a few left the potential's cell as it was.", "In our tests the cohesive energies of 22 transition metals missed by 0.4 eV per atom on average, and a compound carries its elements' errors in proportion.", "A label such as Y1 counts that element's sites, in the structure's order.", "The gap in r²SCAN+rVV10 is typically 20 to 30% too narrow, by our tests."], "caution": "Some of these results are doubtful; see the notes after them.", "values": {"formation_energy_eV_per_atom": -2.382, "energy_above_hull_meV_per_atom": 45, "cohesive_energy_eV_per_atom": 5.97, "band_gap_eV": 2.11, "gap_is_direct": false, "least_direct_gap_eV": 2.14, "density_g_per_cm3": 3.57, "volume_Å3_per_atom": 25.51, "magnetic_order": "none", "dimensions_of_bonding": 3, "is_polar": false, "nearest_neighbours_Å": {"Y–S": 2.68}, "neighbours": {"Y1": "6 S (2 at 2.71, 2 at 2.72 and 2 at 2.80 Å) [YS₆ octahedron, angles 86 to 101°]", "Y2": "6 S (2 at 2.68, 2 at 2.73 and 2 at 2.76 Å) [YS₆ octahedron, angles 85 to 93°]", "S1": "4 Y (2 at 2.73 and 2 at 2.80 Å)", "S2": "4 Y at 2.68 to 2.76 Å"}, "shortest_distances_of_other_pairs_Å": {"Y–Y": 3.88}, "lowest_mixture_of_other_formulas": [{"formula": "Y15S22", "space_group": "C2/m", "share_of_atoms": 0.925, "formation_energy_eV_per_atom": -2.417, "structure_is_by_analogy": true}, {"formula": "YS2", "space_group": "P2_1/c", "share_of_atoms": 0.075, "formation_energy_eV_per_atom": -2.037, "structure_is_by_analogy": true}], "energy_above_that_mixture_meV_per_atom": 6}, "measured": ["Measured on Y2S3 (monoclinic, P21/m): band gap 2.58 eV.", "Measured on Y2S3 (P21/m): cohesive energy 5.91 eV per atom (heats of formation).", "Measured on Y2S3 (monoclinic, P21/m): density 3.91 g/cm³.", "Measured on Y2S3 (monoclinic, P21/m): density 3.87 g/cm³ (theoretical density).", "Measured on Y2S3 (P21/m): formation enthalpy -1180 kJ/mol (298 K).", "Measured on Y2S3 (P21/m): formation enthalpy -2.446 eV/atom (298 K).", "Measured on Y2S3 (P21/m): formation enthalpy -1180 kJ/mol, or -2.446 eV/atom (298 K).", "Measured on Y2S3 (P21/m): volume 23.57 Å³/atom (293 K, diffraction)."], "structure": {"cell": {"a": 6.93, "b": 11.56, "c": 6.764, "beta": 109.7}, "sites": [["Y", "4e", 0, 0.2386, 0.25], ["Y", "4e", 0, 0.5872, 0.25], ["S", "4c", 0.25, 0.25, 0], ["S", "8f", 0.2258, 0.4106, 0.4964]], "relaxed_in": "r²SCAN+rVV10", "before_relaxation": {"source": "a calculated one from the Alexandria database", "space_group": "C2/c", "cell": {"a": 7.015, "b": 11.65, "c": 6.806, "beta": 109.94}, "sites": [["Y", "4e", 0, 0.2384, 0.25], ["Y", "4e", 0, 0.5879, 0.25], ["S", "4c", 0.25, 0.25, 0], ["S", "8f", 0.2229, 0.4097, 0.497]]}}, "notes_on_the_results": {"notes": ["Through its 6 S, each Y shares edges with 7 Y, and corners with 4 Y (Y–S–Y 171 to 180°).", "The formation energy is relative to hcp Y (ferromagnetic in r²SCAN+rVV10, unlike the real metal; the moments lower that metal by about 40 meV per Y atom) and orthorhombic S₈.", "The crystal lies 45 meV per atom above another structure of this formula, one from the Materials Project in space group Pnma. That structure has a formation energy of −2.427 eV per atom and 21.4 Å³ per atom, and is listed with 20 atoms in its primitive cell. On its own mesh of k-points, that structure's gap is 0.9 eV in r²SCAN+rVV10 (a full calculation, which looks between those k-points, may find it up to 1 eV narrower, or closed). The Materials Project or the COD lists a sample in that space group.", "Another structure of this formula, a measured one (COD 4030479) in space group P2_1/m, lies 35 meV per atom below the crystal.", "No moments survive from a start with parallel spins.", "The band gap is indirect, from Γ to the zone-boundary point k = (0.5, 0.5, −0.5). The least direct gap lies at the zone-boundary point k = (0, 1, 0). Here k is in the reciprocal axes of the conventional cell."], "on_the_method": {"known_error": "On compounds with a large volume per atom in our tests, it missed measured formation enthalpies by 0.06 eV per atom and volumes by 1.7% on average. Its competing phases and elements may have used any of our builds. Put on one zero, their energies agreed within 0.13 meV per atom in nine of ten, but about one magnetic run in fifty ended in another state."}}, "run_times": {"relaxation_and_ground_state": ["The learned potential PET-MAD, first guess at the structure, which DFT may not use (10 atoms): 15 s on 4 vCPUs (AMD EPYC).", "r²SCAN+rVV10 single point (10 atoms, 32 k-points, spin-polarised): 19 s on 4 vCPUs (Intel Xeon).", "r²SCAN+rVV10 single point (10 atoms, 160 k-points): 10 s on 16 vCPUs (Intel Xeon).", "r²SCAN+rVV10 relaxation (10 atoms, 32 k-points, 5 steps): 17 s on 4 vCPUs (Intel Xeon).", "r²SCAN+rVV10 single point with band energies (10 atoms, 32 k-points, bands at 68 k-points): 7 s on 16 vCPUs (Intel Xeon).", "r²SCAN+rVV10 single point with band energies (10 atoms, 32 k-points, bands at 18 k-points): 15 s on 4 vCPUs (Intel Xeon).", "Together these used 8.9 vCPU-minutes."]}}